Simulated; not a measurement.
{"formula": "ZrTi2Zn", "space_group": "P4/mmm", "property": "optical response and colour of a metal", "method": {"name": "r²SCAN", "program": "our DFT code", "known_error": "In our tests on 21 metals, its reflectance near 633 nm missed the measured one by 4 percentage points in the median, but by 19 to 28 in copper, TiN and AuAl₂, and in an earlier test by 38 in VN."}, "notes": ["The spectrum is that of independent particles, without local fields or spin–orbit coupling. The free electrons' damping isn't calculated, but taken as 0.1 eV. The transitions between bands are smeared by 0.1 eV, and their lifetimes, which would smooth peaks and dips, are left out.", "A reflectance is a flat surface's at normal incidence, and the colour is that of its mirror reflection in daylight. They and ε are means over polarisations. The film is free-standing and has that mean ε, and the sunlight is AM1.5G. The sphere is far smaller than the wavelength, and a value for a range is a mean over photon energy.", "These are the figures of the magnetic order that is given, and can change much with that order. The plasma energy and colour can be far off if the moments are false.", "The lowest plasmon is taken as the first energy at which ε₁ rises through zero with an ε₂ under 2, or under 5 if that zero is sharp. The strongest peak of energy loss can lie far higher. Over 8 eV ε₁ often grazes zero, so the plasmon can be many eV wide, and another zero could have counted. Its energy hasn't been tested against measurement.", "The remaining notes are on the crystal's structure and ground state.", "r²SCAN can give a metal moments that are too large, or that the real one lacks, and can choose the wrong order."], "values": {"unscreened_plasma_energy_of_free_electrons_eV": 2.39, "polarisation_of_plasmon_and_onset": "none, as they are those of the mean ε", "lowest_plasmon_eV": 14.89, "interband_onset_eV": null, "reflectance_percent": {"450 nm": 54, "550 nm": 56, "633 nm": 58, "650 nm": 58}, "permittivity_at_633_nm": {"ε1": -2.7, "ε2": 24}, "interband_ε2": {"0.5 eV": 79, "0.75 eV": 66, "1 eV": 47, "1.25 eV": 37, "1.5 eV": 33, "2 eV": 23, "3 eV": 17, "5 eV": 6.8}, "plasmonic_quality_−ε1/ε2_at_633_nm": 0.11, "colour_CIELAB": {"L*": 80, "a*": 1, "b*": 2, "C*": 3}, "sunlight_absorbed_by_an_opaque_piece_percent": 39, "daylight_through_a_10_nm_film_percent": 21, "width_of_hyperbolic_range_eV": 0.0, "absorption_of_a_small_sphere_in_water_um2_per_um3": {"400 to 700 nm": 14, "700 to 1350 nm": 4.3}, "mean_interband_ε2_from_800_to_2500_nm": 50}, "structure": {"cell": {"a": 4.123, "c": 4.176}, "sites": [["Zr", "1a", 0, 0, 0], ["Ti", "2e", 0, 0.5, 0.5], ["Zn", "1c", 0.5, 0.5, 0]], "relaxed_in": "r²SCAN", "starting_structure": "a calculated one from the Alexandria database"}, "ground_state": {"method": "r²SCAN", "program": "our DFT code", "energy_above_hull_meV_per_atom": 59, "magnetic_order": "antiferromagnetic"}, "repeats": [{"of": "a metal's optical spectrum", "report": ["Where the record gives no value, any figure that this repeat has for it isn't a value either.", "Optical spectrum by independent particles, in VASP with r²SCAN, on the structure that r²SCAN relaxed in our DFT code, without local fields or spin–orbit coupling. It takes from our DFT code what the highest bands add to ε₁. The free electrons' damping isn't calculated, but taken as 0.1 eV. VASP smears the transitions by 0.25 eV, against 0.1 in our DFT code, so more of the lowest ones' absorption can show at 0.5 eV.", "The free electrons' plasma energy is 2.56 eV (2.7 across c and 2.3 along c). The plasmon is given for light polarised across c, where the crystal conducts best. That polarisation's ε₁ first rises through zero at 0.24 eV, but with an ε₂ of 131 that is too damped to count as a plasmon. The lowest zero that is sharp, or has little loss, is the plasmon at 14.88 eV.", "The transitions between bands give a mean ε₂ of 85 at 0.5 eV, 47 at 1 eV, 23 at 2 eV, 16 at 3 eV and 7.0 at 5 eV. Up to 8 eV, it has a peak of 6.2 at 7.2 eV. For light polarised across c, their ε₂ is already over 1 at 0.3 eV, the lowest energy that is looked at, so no onset is given. A clear window, in which it stays under 1 just above the plasmon, is looked for only where the plasmon lies under 5 eV.", "At 633 nm (1.96 eV) the mean ε is −2.6 + 23i, so that −ε₁/ε₂ is 0.11, and a flat surface reflects 58%, as a mean over polarisations.", "It reflects 55% at 450 nm, 56% at 550 nm and 59% at 650 nm. In daylight that is a lightness L* of 80, with a* = 1 (red is positive and green negative) and b* = 2 (yellow is positive and blue negative), for a chroma of 2.", "An opaque piece absorbs 39% of sunlight (AM1.5G), and a free film 10 nm thick, with its ε averaged over directions, would pass 21% of daylight.", "A sphere of it in water, far smaller than the wavelength, has a cross-section for absorption, in μm² for each μm³, of 14 from 400 to 700 nm and 4.3 from 700 to 1350 nm, as means over photon energy. It has no strong, clear peak between 0.5 and 5 eV, but rises to 69 by 5 eV. The sphere's plasmon needs ε₁ near −3.5 and a small ε₂.", "From 800 to 2500 nm the transitions between bands give a mean ε₂ of 50. Within that range their ε₂ is 85 at 0.5 eV, 63 at 0.75 eV, 47 at 1 eV, 37 at 1.25 eV and 31 at 1.5 eV.", "From 6.52 eV to 7.14 eV, ε₁ is negative for one polarisation and positive for another, and that is the widest of several such stretches. But to count as hyperbolic it has to be larger in size than ε₂ in both, and no such range is 0.05 eV wide. Within that stretch it comes nearest at 6.93 eV, where ε is −1.1 + 5.9i across c and 1.0 + 5.5i along c.", "These values are from the mean of the spectra on several k-meshes, whose plasma energies are 2.5, 2.6 and 2.6 eV."]}], "notes_on_the_results": {"notes": ["The mean ε₁ first rises through zero at 0.37 eV, but with an ε₂ of 104 that is too damped to count as a plasmon. The lowest zero that is sharp, or has little loss, is the plasmon at 14.89 eV.", "Up to 8 eV, the mean ε₂ of the transitions between bands has a local peak of 6.4 at 7.2 eV. It is already over 1 at 0.3 eV, the lowest energy that is looked at, so no onset is given. A clear window, in which it stays under 1 just above the plasmon, is looked for only where the plasmon lies under 5 eV.", "At 633 nm, depending on the polarisation, it reflects 57% across c and 60% along c, a contrast of 3 points.", "The absorption of a small sphere of it in water has no strong, clear peak between 0.5 and 5 eV, but rises to 68 μm² per μm³ by 5 eV. The sphere's plasmon needs ε₁ near −3.5 and a small ε₂.", "From 6.54 eV to 7.19 eV, ε₁ is negative for one polarisation and positive for another, and that is the widest of several such stretches. But to count as hyperbolic it has to be larger in size than ε₂ in both, and no such range is 0.05 eV wide. Within that stretch it comes nearest at 6.99 eV, where ε is −1.2 + 6.2i across c and 1.2 + 6.2i along c."]}, "run_times": {"this_property": ["Our DFT code, r²SCAN single point with independent-particle optics (8 atoms, 1,568 k-points, 784-point k-mesh for the optics, 122 bands, k·p interpolation between the k-points, spin-polarised): 75 s on 16 vCPUs (AMD EPYC)."]}}